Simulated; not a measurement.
{"material": "amorphous Ge₂₁Sn₆Te₃₈Se₃₅", "nominal_atomic_percent": {"Ge": 21.0, "Se": 35.0, "Sn": 6.0, "Te": 38.0}, "how_its_cells_were_made": "A learned potential (a NEP) cooled 6 melts of about 100 atoms (starting temperature 1200 K) at 0.7 K/ps, under 0.3 GPa, and another, PET-MAD, annealed them. VASP, in r²SCAN+rVV10 without spin, then relaxed each glass's atoms and volume at 0 K. The melts were cooled under a load, which was chosen to bring six trial glasses near their measured densities. So fast a quench leaves more disorder than a real glass has, and the composition may really crystallise or unmix.", "cell": "Number 4 of 6. One cell's values scatter about the glass's.", "atoms_in_the_cell": {"Ge": 21, "Se": 35, "Sn": 6, "Te": 38}, "structure": {"method": "A learned potential's quench, last relaxed in r²SCAN+rVV10 by our DFT code.", "cubic_cell_side_angstrom": 14.821, "positions_angstrom": {"Ge": [[13.8, 10.43, 14.65], [6.51, 5.46, 8.93], [3.06, 8.99, 5.49], [10.22, 3.85, 14.02], [1.02, 7.66, 8.4], [8.26, 12.96, 9.59], [8.81, 14.82, 12.55], [0.16, 12.64, 7.77], [13.62, 0.03, 9.98], [1.39, 12.87, 0.97], [2.43, 10.12, 13.57], [6.8, 4.52, 1.58], [12.08, 7.64, 1.81], [12.12, 1.48, 12.85], [12.99, 3.0, 8.2], [3.65, 4.47, 14.61], [0.1, 8.36, 11.71], [0.29, 13.96, 4.06], [9.24, 4.09, 8.26], [11.21, 8.18, 13.2], [3.37, 5.59, 6.56]], "Se": [[4.28, 8.82, 13.01], [14.27, 0.8, 12.13], [14.34, 12.7, 14.32], [8.03, 0.37, 10.35], [11.77, 1.04, 8.9], [11.09, 14.18, 12.63], [8.52, 3.11, 2.42], [0.83, 8.96, 0.11], [8.0, 5.8, 7.11], [9.76, 11.59, 10.75], [0.79, 11.85, 3.07], [13.26, 12.47, 9.66], [1.94, 0.3, 1.16], [3.34, 11.92, 0.0], [8.3, 2.07, 13.59], [7.8, 3.87, 10.17], [3.3, 4.2, 4.64], [1.32, 10.64, 11.52], [1.59, 8.18, 3.8], [14.78, 3.5, 9.57], [10.45, 6.92, 11.4], [11.54, 4.97, 8.45], [1.04, 5.89, 6.82], [1.7, 9.71, 7.34], [9.08, 12.97, 7.36], [3.74, 6.59, 0.91], [4.7, 7.52, 6.4], [13.81, 2.66, 6.03], [12.14, 2.47, 0.13], [0.89, 0.02, 8.86], [12.67, 10.01, 12.54], [12.64, 6.72, 14.49], [2.2, 6.98, 10.32], [10.98, 3.2, 11.63], [4.37, 4.41, 8.39]], "Sn": [[3.69, 9.27, 10.42], [7.57, 0.86, 1.16], [2.28, 5.88, 2.89], [10.93, 11.45, 8.34], [12.68, 5.44, 11.07], [1.4, 2.44, 7.42]], "Te": [[10.09, 8.71, 8.03], [9.57, 7.0, 2.25], [9.28, 12.97, 3.61], [3.41, 0.2, 12.65], [2.52, 0.06, 5.07], [5.93, 11.76, 9.68], [10.08, 8.14, 4.83], [1.25, 3.74, 14.04], [4.82, 2.8, 1.49], [13.21, 13.8, 5.96], [10.5, 14.74, 1.78], [6.55, 5.99, 3.73], [13.53, 8.32, 9.3], [12.32, 11.19, 5.75], [6.62, 13.64, 3.67], [9.0, 11.48, 0.38], [3.92, 13.72, 10.09], [5.93, 14.76, 6.38], [7.18, 5.84, 14.23], [11.73, 1.48, 3.77], [7.28, 13.0, 13.68], [0.07, 4.78, 1.64], [11.0, 4.52, 3.1], [13.11, 6.4, 3.88], [8.88, 9.01, 13.97], [5.2, 4.33, 12.53], [6.58, 7.62, 10.44], [12.25, 10.23, 1.89], [7.38, 9.19, 8.28], [4.62, 1.22, 8.77], [3.22, 12.65, 6.51], [9.54, 2.17, 6.55], [3.0, 2.62, 11.48], [4.53, 11.0, 4.62], [14.39, 0.98, 2.4], [6.95, 2.39, 5.76], [7.77, 9.79, 4.75], [6.26, 8.56, 2.78]]}}, "density": {"method": "The volume that VASP's r²SCAN+rVV10 gave after the learned potential's quench.", "known_error": "It was about 4% under the measured density in 32 chalcogenide glasses and films.", "g_per_cm3": 5.02}, "thermal_conductivity": {"method": "Calculated by the harmonic theory of Allen and Feldman, in r²SCAN+rVV10 without spin, by our plane-wave PAW DFT code. That relaxed the cell's atoms again at its volume, to 0.003 eV/Å, and found its force constants by perturbation theory, at 300 eV and Γ. They were interpolated to 4×4×4 wavevectors, with the long-ranged forces of the Born charges. A mode's diffusivity sums its couplings to the others by the heat flux, and we gave that sum's delta function a Gaussian's standard deviation of 0.32 meV, which is four spacings of the lower half of the modes. The modes have Bose–Einstein statistics, and the structure is frozen at every temperature. Anharmonicity, the long free paths of sound waves, any electrons' heat and a film's interfaces are left out.", "known_error": "It usually reads low, and it failed its check on changes. For about 35 chalcogenide glasses and films at room temperature, it gave a median of about 0.75 of the measured value, and 0.6 to 1.15 for eight in ten. Most bulk selenides read about 0.7, as did Ge₂Sb₂Te₅, the best-measured film, while one laboratory's films and two Te-rich glasses mostly read high. It followed the changes among bulk Ge–Ga–Se glasses, but among like tellurides it did worse than assuming none. Other temperatures are unchecked, and many such glasses soften or crystallise below 600 K.", "at_300_k_w_per_m_k": 0.131, "along_x_y_and_z_at_300_k_w_per_m_k": [0.124, 0.136, 0.135], "by_temperature_w_per_m_k": {"100 K": 0.123, "150 K": 0.128, "200 K": 0.13, "250 K": 0.131, "300 K": 0.131, "400 K": 0.132, "500 K": 0.132, "600 K": 0.132}}, "dielectric_response": {"method": "Perturbation theory in r²SCAN+rVV10 by our DFT code, on one shifted k-point, with the ions' part from the harmonic modes at Γ. One soft mode can dominate that part in a cell.", "known_error": "These weren't checked against measurements, and defect levels in a quenched cell's gap can inflate them. In 99 chalcogenide cells the electronic constant was a median 6% above that of a method in VASP, and the static one 9%. In this cell, the program warned that the k-points may be too few for this response.", "electronic_dielectric_constant": 12.4, "static_dielectric_constant": 22.9, "mean_born_charges_e": {"Ge": 2.45, "Se": -1.77, "Sn": 3.26, "Te": -0.24}}, "run_times": ["r²SCAN+rVV10 relaxation, perturbation theory with a field and Allen–Feldman sums in our DFT code (100 atoms): 3,620 s on 16 vCPUs (AMD EPYC)."]}